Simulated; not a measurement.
{"formula": "Ba2MgAu6Si", "space_group": "R-3m", "property": "orbital make-up of the electronic states", "method": {"name": "r²SCAN, with Löwdin's projections of the states", "program": "our DFT code", "known_error": "In our tests on 61 crystals, our DFT code and VASP agreed within 0.05 eV on a centre and 1 point on a share nine times in ten, but another choice of orbitals often changes a share by 10 to 60% of itself, and typically moves a centre by 0.1 eV, or by 0.3 for an early metal's d and 0.7 for a metal's p."}, "notes": ["Our DFT code projects the states on free atoms' orbitals, made orthogonal by Löwdin's method, and our own script averages over energy, so counts and shares are approximate.", "A shell's centre is the mean energy of the middle 80% of its filled states, over all its element's atoms, and its marks are the means around their 10% and 90% points. Its count includes its share of the bonds, so a formally empty shell has one too.", "Energies are from the Fermi level, and states are counted down to −12 eV, or −17 for Ba 5p and Si 3p. A shell may have gaps between its marks, so its centre is a mean and needn't be a level. Weight in a distant band can pull a mark far out, and the centre too.", "Densities of states are of both spins, and are converged to about 5%, except beside narrow peaks and in dips. Those at the Fermi level are averaged over about 0.1 eV, so beside a steep edge they take in its tail.", "The empty d shell of Ba is projected on for the shares, and not for the counts.", "The d shell of Ba is wide enough to take in part of the neighbours' states, so its weight at the Fermi level can be too high.", "These states are calculated without spin–orbit coupling, which would split Au 5d and Ba 5p."], "caution": "Some of these results are doubtful; see the notes after them.", "structure": {"cell": {"a": 6.786, "c": 18.403}, "sites": [["Ba", "6c", 0, 0, 0.2861], ["Mg", "3a", 0, 0, 0], ["Au", "18h", 0.1405, 0.8595, 0.1141], ["Si", "3b", 0, 0, 0.5]], "relaxed_in": "r²SCAN", "starting_structure": "a calculated one from the Alexandria database"}, "values": {"filled_shells": {"Ba 5p": {"electrons_per_atom": 6.0, "centre_eV": -14.23, "lower_mark_eV": -14.4, "upper_mark_eV": -14.1}, "Au 5d": {"electrons_per_atom": 9.8, "centre_eV": -4.81, "lower_mark_eV": -6.2, "upper_mark_eV": -3.6}, "Si 3p": {"electrons_per_atom": 3.3, "centre_eV": -4.26, "lower_mark_eV": -7.5, "upper_mark_eV": -1.0}}, "states_at_the_fermi_level_per_eV_per_atom": 0.38, "mean_states_per_eV_per_atom_in_ranges_from_the_fermi_level": {"−1.5 to 0 eV": 0.27, "−0.3 to 0 eV": 0.39, "0 to 0.3 eV": 0.36, "0 to 1.5 eV": 0.49}, "shares_at_the_fermi_level_percent": {"Ba 5d": 33, "Si 3p": 11, "Au 5d": 10, "the rest": 46}, "states_at_the_fermi_level_per_eV_per_atom_of_its_element": {"Ba 5d": 0.63, "Au 5d": 0.064, "Si 3p": 0.4}}, "ground_state": {"method": "r²SCAN", "program": "our DFT code", "energy_above_hull_meV_per_atom": 85, "magnetic_order": "none"}, "notes_on_the_results": {"notes": ["Within 1.5 eV of the Fermi level the density of states, per eV and atom and averaged over about 0.1 eV, is highest (0.66) at +0.90 eV. Within 1.5 eV of the Fermi level it is lowest (0.11) at −1.15 eV.", "The rest of the states lies in shells that aren't named, such as most elements' outer s, or in no orbital, as between the atoms. At the Fermi level it is so large that the named shells are a poor description. Most metals' empty p shells aren't projected on, so their neighbours' counts and shares take in part of that weight."]}, "run_times": {"this_property": ["Our DFT code, r²SCAN single point with density of states, 2 runs (10 atoms, 7×7×7 k-mesh, 12×12×12 k-mesh for the density of states): 16 to 38 s each on 16 vCPUs.", "Of these, the runs added for the analysis of the shells (methods run: r²SCAN) used 10 vCPU-minutes.", "Of these, the runs added for the analysis of the Fermi level (methods run: r²SCAN) used 4.3 vCPU-minutes.", "A calculation may also rest on runs that weren't added for it."]}}